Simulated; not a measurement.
{"formula": "AgAlGeO4", "space_group": "I-4", "property": "dielectric response", "method": {"name": "r²SCAN perturbation theory, at 0 K", "program": "dft", "known_error": "In our tests against measurements, in r²SCAN, electronic permittivities under 5, in transition metals' compounds, were typically 10% off (4 crystals), and static ones under 20 were 4% off (85, mostly measured at room temperature)."}, "notes": ["The indices and the reflectance, at normal incidence, hold well below the gap and above the vibrations, and the polarisability is by Clausius and Mossotti's relation. A single permittivity is a mean over directions, and the single index and the reflectance follow from the mean electronic permittivity. The principal indices are listed lowest first, and the birefringence is their spread.", "Tensors have x along a and y in the plane of a and b, and a Born tensor is that of the atom at its site's listed position, with a row for each direction of the field.", "The listed frequencies are harmonic, at Γ and transverse, with each degenerate set given once. Stability away from Γ wasn't calculated.", "The static permittivity is for a cell that keeps its shape, so it leaves out any part from a piezoelectric strain.", "The remaining notes are on the crystal's structure and ground state.", "r²SCAN puts Cu's and Ag's filled d levels too high, so such a compound's gap is typically 0.8 to 1.5 eV too narrow, and can close."], "structure": {"cell": {"a": 5.059, "c": 7.82}, "sites": [["Ag", "2a", 0, 0, 0], ["Al", "2b", 0, 0, 0.5], ["Ge", "2c", 0, 0.5, 0.25], ["O", "8g", 0.1417, 0.2533, 0.3764]], "relaxed_in": "r²SCAN", "starting_structure": "a calculated one from the Alexandria database"}, "values": {"static_permittivity": 6.65, "electronic_permittivity": 3.05, "ionic_permittivity": 3.61, "refractive_index": 1.75, "principal_refractive_indices": [1.744, 1.745, 1.745], "birefringence": 0.001, "reflectance_below_the_gap": 0.074, "electronic_polarisability_Å3_per_formula_unit": 9.69, "static_permittivity_tensor": [[6.0, 0, 0], [0, 6.0, 0], [0, 0, 7.95]], "electronic_permittivity_tensor": [[3.05, 0, 0], [0, 3.05, 0], [0, 0, 3.04]], "born_charges_e": [{"site": "Ag", "mean": 1.27, "tensor": [[1.34, 0.14, 0], [-0.14, 1.34, 0], [0, 0, 1.12]]}, {"site": "Al", "mean": 2.76, "tensor": [[2.84, -0.32, 0], [0.32, 2.84, 0], [0, 0, 2.6]]}, {"site": "Ge", "mean": 3.22, "tensor": [[3.07, -0.04, 0], [0.04, 3.07, 0], [0, 0, 3.53]]}, {"site": "O", "mean": -1.81, "tensor": [[-1.55, -0.09, -0.25], [-0.2, -2.07, 0.58], [-0.19, 0.54, -1.81]]}], "infrared_active_frequencies_cm-1": [72, 95, 204, 301, 338, 381, 553, 582, 833, 848], "permittivity_that_each_adds": [0.68, 0.53, 0.18, 0.6, 0.51, 0.15, 0.0, 0.43, 0.2, 0.31], "other_optical_frequencies_cm-1": [304, 423, 884], "highest_polar_longitudinal_frequency_cm-1": 924}, "ground_state": {"method": "r²SCAN", "program": "dft", "energy_above_hull_meV_per_atom": 63, "magnetic_order": "none"}, "notes_on_the_results": {"notes": ["Of the 3.61 that the ions add to the mean permittivity, 0.68 comes from the vibration at 72 cm⁻¹ (kinetic energy 60% Ag, 17% O and 15% Ge), 0.60 from that at 301 cm⁻¹ (69% O and 31% Ge) and 0.53 from that at 95 cm⁻¹ (51% Ag, 25% O and 21% Ge). The polar vibrations' mean frequency, weighted by what each adds and taken over inverse squares, is 131 cm⁻¹.", "The lowest optical vibration's kinetic energy is 60% Ag, 17% O and 15% Ge, and the highest one's 100% O."]}, "run_times": {"this_property": ["r²SCAN DFPT Γ-point phonons, permittivity and Born charges with their ground state (7 atoms, 144 k-points, further k-points of its own for the field's response): 38 s on 16 vCPUs (Intel Xeon)."]}}